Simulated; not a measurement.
{"formula": "PdVO4", "space_group": "I4_1md", "property": "Bader charges", "method": {"name": "r²SCAN, with Bader's analysis of the density", "program": "our DFT code", "known_error": "In our tests on over 100 crystals, our DFT code's and VASP's mean charges of an element differed by 0.01 e in the median, and by about 0.3 e at most, in perchlorates, where our DFT code's match a calculation with all the electrons."}, "notes": ["Sites are numbered by element in the order of the structure's list, and are given only where an element's atoms differ by 0.05 e or more.", "A Bader charge is not an oxidation state: in a salt it's usually smaller, and in an alloy it also counts how the atoms share the space.", "Our own script averages the atoms' charges, and gives any maximum of the density on a bond between two like atoms of a non-metal or metalloid to those atoms.", "Electrons between the atoms, as in an electride, count as an atom's unless the density has a maximum there.", "The remaining notes are on the crystal's structure and ground state.", "Without a U, r²SCAN can turn an insulating oxide or halide with moments into a metal.", "r²SCAN can give a metal moments that are too large, or that the real one lacks, and can choose the wrong order."], "structure": {"cell": {"a": 6.403, "c": 5.997}, "sites": [["Pd", "4a", 0, 0, 0], ["V", "4a", 0, 0, 0.4981], ["O", "8b", 0, 0.303, 0.5091], ["O", "8b", 0, 0.3111, 0.9871]], "relaxed_in": "r²SCAN", "starting_structure": "a calculated one from the Alexandria database"}, "values": {"mean_charges_e": {"Pd": 1.55, "V": 2.25, "O": -0.95}, "charges_of_unlike_sites_e": {"O1": -1.01, "O2": -0.89}, "mean_basin_volumes_Å3": {"Pd": 10.9, "V": 6.7, "O": 11.0}}, "ground_state": {"method": "r²SCAN", "program": "our DFT code", "energy_above_hull_meV_per_atom": 89, "magnetic_order": "antiferromagnetic"}, "run_times": {"this_property": ["Our DFT code, r²SCAN single point with Bader charges (24 atoms, 360 k-points, spin-polarised): 97 s on 16 vCPUs (AMD EPYC)."]}}